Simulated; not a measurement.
{"material": "amorphous HfAl₂O₅", "defect": "Bi in place of Al", "method": "These results are calculated by density functional theory, in the hybrid HSE06 unless a key names another functional. The film is modelled by 6 periodic cells, with no surface, which were chosen from 8 for a low energy and a wide gap. First the learned potential PET-MAD-S 1.6 quenched them from the melt at about 70 K/ps, with springs to keep hot anions from pairing. r²SCAN then aged each by keeping whichever of over 100 local disturbances lowered it, and r²SCAN+rVV10 relaxed it to zero stress. Plain r²SCAN then relaxed its atoms once more. Each site is a random Al atom of a cell. The film only relaxes about the defect, and isn't melted or annealed with it, so an impurity that was there during growth may be bonded otherwise. Our plane-wave PAW DFT code relaxed each charge at fixed volume and spin, first in r²SCAN (500 eV) from distorted starts and from the neighbouring charges' structures, and then in HSE06 (450 eV) from the best of those, at the k-point (¼, ¼, ¼), with Γ too for the band edges. Spin–orbit coupling and zero-point motion are left out. Charged cells have Kumagai and Oba's correction, and vertical levels that of Gake et al., both in our own code, with the film's dielectric constants from perturbation theory in r²SCAN, at Γ in one to three of its cells.", "known_error": "In our tests, mostly on vacancies, H and main-group guests in oxides and nitrides, a site's thermodynamic level in HSE06 moved by 0.05 eV in VASP at the same structures (root mean square), by 0.2 in a cell four times as large, and by 0.2 with 60% more starts, which moved a mean of six sites by 0.1. Most hardly moved, and a few by 1 eV or more. Those starts moved HSE06's vertical levels by 0.4 eV, and formation energies in both HSE06 and r²SCAN by 0.2, apart from two sites in Si₃N₄. Where we compared them, HSE06's gaps of such cells lay from about 1.5 eV under measured ones (SiO₂ and AlN) to about 1 over (Nb₂O₅), so whether a level near an edge is in a real film's gap isn't settled.", "check_against_measurements": "In HSE06, eleven vertical levels in amorphous oxides were 0.9 eV from measured absorption, photoemission and detrapping energies (root mean square), which misses our bar of 0.6, though an absorption also has the attraction that these leave out. The error in a change was 1.2 eV, against 2.1 for predicting none. HSE06's thermodynamic levels in two silicate glasses failed against redox potentials in melts: under 80% of pairs were in order, and changes were worse than predicting none. A melt compensates each charge and these cells don't, and the errors follow the defect's charge, by about 1 eV for each unit.", "definitions": "A level is the Fermi level at which two relaxed charges are equal in energy, whatever barrier lies between them. A vertical level keeps the atoms of its first charge, and has no attraction between electron and hole. Each method's edges are its own highest filled and lowest empty levels of the same cell with nothing added. They can be tail states, and they and the film's own traps can lie on the miscoordinated atoms that a fast quench leaves. U is the level at which a charge gains an electron less that at which it loses one. It is given only at sites where every carrier is on or beside the defect, and the spin on the Bi changes in both steps with no bond between anions made or broken, so its mean needn't be the difference of the mean levels. A carrier counts as spread if under about half of it lies in a sphere of 15 atoms' volume. So small a cell can't hold a shallow, hydrogen-like state. A state with no unpaired electron is spin-restricted. Each method has its own state of each charge, which is the lowest that it found, except that one with a spread carrier has to be 0.7 eV lower to count, and one with a carrier trapped elsewhere 0.5 eV. Charges that weren't tried can be lower, as the film itself can trap further carriers. A bond is any contact within 0.45 Å of the covalent radii's sum that no third atom bridges at over 80°. Formation energies have the Fermi level at the method's own valence edge, and exchange atoms with rhombohedral Bi and fcc Al. They leave out what the glass itself gained, where undoing the defect shows a gain. If the Bi held all the change, its formal valence would be the charge plus 3.", "charges_tried": ["+2", "+1", "0", "−1"], "sites": 6, "levels": [{"charges": "+2/+1", "above_valence_edge_in_hse06_ev": {"mean": 1.73, "standard_deviation": 0.29, "sites": 6}, "below_conduction_edge_in_hse06_ev": {"mean": 4.0, "standard_deviation": 0.23, "sites": 6}, "above_valence_edge_by_site_in_hse06_ev": [2.14, 1.59, 2.04, 1.44, 1.54, 1.61], "above_valence_edge_in_r2scan_ev": {"mean": 0.87, "standard_deviation": 0.28, "sites": 6}}, {"charges": "+1/0", "above_valence_edge_in_hse06_ev": {"mean": 1.62, "standard_deviation": 0.36, "sites": 6}, "below_conduction_edge_in_hse06_ev": {"mean": 4.11, "standard_deviation": 0.29, "sites": 6}, "above_valence_edge_by_site_in_hse06_ev": [2.23, 1.33, 1.76, 1.22, 1.57, 1.58], "above_valence_edge_in_r2scan_ev": {"mean": 0.86, "standard_deviation": 0.33, "sites": 6}}, {"charges": "0/−1", "above_valence_edge_in_hse06_ev": {"mean": 4.57, "standard_deviation": 0.5, "sites": 6}, "below_conduction_edge_in_hse06_ev": {"mean": 1.16, "standard_deviation": 0.45, "sites": 6}, "above_valence_edge_by_site_in_hse06_ev": [5.08, 4.69, 3.72, 4.61, 4.98, 4.31], "above_valence_edge_in_r2scan_ev": {"mean": 3.69, "standard_deviation": 0.47, "sites": 6}}, {"charges": "+2/0", "above_valence_edge_in_hse06_ev": {"mean": 1.67, "standard_deviation": 0.32, "sites": 6}, "below_conduction_edge_in_hse06_ev": {"mean": 4.06, "standard_deviation": 0.25, "sites": 6}, "above_valence_edge_by_site_in_hse06_ev": [2.19, 1.46, 1.9, 1.33, 1.55, 1.59], "above_valence_edge_in_r2scan_ev": {"mean": 0.86, "standard_deviation": 0.29, "sites": 6}}], "vertical_levels": [{"from_charge": "+2", "to_charge": "+1", "above_valence_edge_in_hse06_ev": {"mean": 3.28, "standard_deviation": 0.28, "sites": 6}, "below_conduction_edge_in_hse06_ev": {"mean": 2.45, "standard_deviation": 0.21, "sites": 6}, "above_valence_edge_by_site_in_hse06_ev": [3.58, 3.19, 3.5, 2.81, 3.41, 3.2]}, {"from_charge": "+1", "to_charge": "+2", "above_valence_edge_in_hse06_ev": {"mean": 0.28, "standard_deviation": 0.36, "sites": 6}, "below_conduction_edge_in_hse06_ev": {"mean": 5.45, "standard_deviation": 0.32, "sites": 6}, "above_valence_edge_by_site_in_hse06_ev": [0.85, -0.01, 0.59, 0.02, 0.01, 0.23], "notes_on_hse06": ["At 1 of the 6 sites it lies within the valence band."]}, {"from_charge": "+1", "to_charge": "0", "above_valence_edge_in_hse06_ev": {"mean": 2.9, "standard_deviation": 0.35, "sites": 6}, "below_conduction_edge_in_hse06_ev": {"mean": 2.83, "standard_deviation": 0.35, "sites": 6}, "above_valence_edge_by_site_in_hse06_ev": [3.42, 2.48, 3.15, 2.62, 2.75, 2.99]}, {"from_charge": "0", "to_charge": "+1", "above_valence_edge_in_hse06_ev": {"mean": 0.35, "standard_deviation": 0.43, "sites": 6}, "below_conduction_edge_in_hse06_ev": {"mean": 5.38, "standard_deviation": 0.29, "sites": 6}, "above_valence_edge_by_site_in_hse06_ev": [1.14, 0.33, 0.17, 0.07, 0.47, -0.08], "notes_on_hse06": ["At 1 of the 6 sites it lies within the valence band."]}, {"from_charge": "0", "to_charge": "−1", "above_valence_edge_in_hse06_ev": {"mean": 5.17, "sites": 1}, "below_conduction_edge_in_hse06_ev": {"mean": 0.56, "sites": 1}, "above_valence_edge_by_site_in_hse06_ev": [null, null, 5.17, null, null, null], "notes_on_hse06": ["At 5 of the 6 sites there is no value, as a carrier lay away from the defect, the orbital nearest the gap wasn't the defect's, the changed state wasn't found on it, or a calculation failed. The mean leaves such sites out."]}, {"from_charge": "−1", "to_charge": "0", "above_valence_edge_in_hse06_ev": {"mean": 2.84, "standard_deviation": 0.53, "sites": 6}, "below_conduction_edge_in_hse06_ev": {"mean": 2.89, "standard_deviation": 0.45, "sites": 6}, "above_valence_edge_by_site_in_hse06_ev": [3.44, 2.93, 2.33, 3.16, 3.1, 2.07]}], "u_by_charge_in_hse06_ev": {"+1": {"mean": -0.11, "standard_deviation": 0.16, "sites": 6}, "0": {"mean": 2.95, "standard_deviation": 0.57, "sites": 6}}, "states_in_hse06": [{"charge": "+2", "sites_where_it_is_the_lowest_of_the_charges_tried_somewhere_in_the_gap": 6, "sites_by_unpaired_electrons": {"0": 6}, "bonds_of_the_added_Bi": {"O": {"mean_number": 5.8, "mean_length_angstrom": 2.09}}, "formation_energy_in_r2scan_ev": {"mean": 4.87, "standard_deviation": 0.3, "sites": 6}}, {"charge": "+1", "sites_by_where_its_carriers_lie": {"on or beside the defect": 6}, "sites_where_it_is_the_lowest_of_the_charges_tried_somewhere_in_the_gap": 2, "sites_by_unpaired_electrons": {"1": 6}, "sites_by_element_with_most_spin": {"O": 4, "Bi": 2}, "spin_on_the_added_Bi_where_the_state_has_unpaired_electrons": {"mean": 0.22, "standard_deviation": 0.02, "sites": 6}, "bonds_of_the_added_Bi": {"O": {"mean_number": 5.5, "mean_length_angstrom": 2.19}}, "formation_energy_in_r2scan_ev": {"mean": 5.74, "standard_deviation": 0.44, "sites": 6}}, {"charge": "0", "sites_by_where_its_carriers_lie": {"on or beside the defect": 6}, "sites_where_it_is_the_lowest_of_the_charges_tried_somewhere_in_the_gap": 6, "sites_by_unpaired_electrons": {"0": 6}, "bonds_of_the_added_Bi": {"O": {"mean_number": 5.0, "mean_length_angstrom": 2.26}}, "formation_energy_in_r2scan_ev": {"mean": 6.59, "standard_deviation": 0.7, "sites": 6}}, {"charge": "−1", "sites_by_where_its_carriers_lie": {"on or beside the defect": 6}, "sites_where_it_is_the_lowest_of_the_charges_tried_somewhere_in_the_gap": 6, "sites_by_unpaired_electrons": {"1": 6}, "sites_by_element_with_most_spin": {"Bi": 6}, "spin_on_the_added_Bi_where_the_state_has_unpaired_electrons": {"mean": 0.44, "standard_deviation": 0.09, "sites": 6}, "bonds_of_the_added_Bi": {"O": {"mean_number": 4.0, "mean_length_angstrom": 2.3}, "Hf": {"mean_number": 0.2, "mean_length_angstrom": 3.26}}, "formation_energy_in_r2scan_ev": {"mean": 10.28, "standard_deviation": 0.8, "sites": 6}}], "film": {"cells": 6, "atoms_in_a_cell": {"Al": 28, "Hf": 14, "O": 70}, "atoms_of_all_its_cells_by_number_of_bonds_in_r2scan": {"Al": {"4": 67, "5": 84, "6": 17}, "Hf": {"5": 4, "6": 35, "7": 39, "8": 6}, "O": {"2": 12, "3": 315, "4": 93}}, "density_in_r2scan_rvv10_g_per_cm3": 5.79, "static_dielectric_constant_in_r2scan": 13.41, "electronic_dielectric_constant_in_r2scan": 3.41, "gap_in_hse06_ev": 5.73, "gap_in_r2scan_ev": 4.59, "cells_found_to_trap_one_hole_stably_with_nothing_added_in_hse06": "6 of 6", "level_of_that_hole_above_valence_edge_in_hse06_ev": {"mean": 0.83, "standard_deviation": 0.22, "sites": 6}, "cells_found_to_trap_one_electron_stably_with_nothing_added_in_hse06": "6 of 6", "level_of_that_electron_above_valence_edge_in_hse06_ev": {"mean": 5.22, "standard_deviation": 0.3, "sites": 6}}, "run_times": ["a batch of r²SCAN relaxations in our DFT code, 133 runs (112 atoms): 14 to 1,547 s each on 16 vCPUs (AMD EPYC, Intel Xeon).", "a batch of r²SCAN single points in our DFT code, 6 runs (112 atoms): 10 to 14 s each on 16 vCPUs (AMD EPYC).", "a batch of HSE06 relaxations in our DFT code, 40 runs (112 atoms): 99 to 1,042 s each on 16 vCPUs (AMD EPYC, Intel Xeon).", "a batch of HSE06 single points in our DFT code, 12 runs (112 atoms): 27 to 1,088 s each on 16 vCPUs (AMD EPYC)."]}